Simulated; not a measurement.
{"formula": "Ga2TeSeS", "space_group": "Cc", "property": "electric field gradients and quadrupole couplings", "method": {"name": "r²SCAN+rVV10", "program": "dft", "known_error": "In our tests on 74 crystals, 83 quadrupole couplings of various elements lay typically 10% from the measured ones, and within 25% four times in five, though small ones can be far off."}, "notes": ["The gradients are for atoms at rest. Vzz is the tensor's principal value of largest size. A coupling is the size of eQVzz/h, for the isotope's tabulated quadrupole moment Q (Stone, IAEA, INDC(NDS)-0833, 2021). A site's number counts its element's sites in the structure's order.", "Spin–orbit coupling is left out, which can move the gradients at and beside Te. In our tests it moved some heavy elements' by next to nothing, and Bi's in Bi₂Se₃ by over half.", "The remaining notes are on the crystal's structure and ground state.", "Without spin–orbit coupling, a narrow gap in r²SCAN+rVV10 of a compound of Sb, Te, Hg or Tl can be too wide as well as too narrow."], "structure": {"cell": {"a": 11.77, "b": 7.037, "c": 7.201, "beta": 120.04}, "sites": [["Ga", "4a", 0, 0.0655, 0], ["Ga", "4a", 0.1703, 0.4133, 0.4928], ["Te", "4a", 0.2201, 0.1005, 0.6913], ["Se", "4a", 0.0339, 0.4071, 0.103], ["S", "4a", 0.3707, 0.427, 0.126]], "relaxed_in": "r²SCAN+rVV10", "starting_structure": "a calculated one from the Open Quantum Materials Database"}, "values": {"sites": {"Ga1": {"Vzz_1e21_V_per_m2": -4.95, "asymmetry": 0.11, "Vzz_axis": "towards a neighbouring Te", "isotope": "69Ga", "quadrupole_coupling_size_MHz": 20.5, "highest_NQR_line_MHz": 10.3}, "Ga2": {"Vzz_1e21_V_per_m2": -4.23, "asymmetry": 0.63, "Vzz_axis": "towards a neighbouring Te", "isotope": "69Ga", "quadrupole_coupling_size_MHz": 17.5, "highest_NQR_line_MHz": 9.32}, "Te": {"Vzz_1e21_V_per_m2": -52.1, "asymmetry": 0.39}, "Se": {"Vzz_1e21_V_per_m2": -20.3, "asymmetry": 0.23}, "S": {"Vzz_1e21_V_per_m2": -10.7, "asymmetry": 0.26, "isotope": "33S", "quadrupole_coupling_size_MHz": 17.9, "highest_NQR_line_MHz": 9.06}}}, "ground_state": {"method": "r²SCAN+rVV10", "program": "dft", "energy_above_hull_meV_per_atom": 54, "magnetic_order": "none"}, "notes_on_the_results": {"notes": ["By Löwdin's projections, Ga1's p orbital along the axis of Vzz holds 0.63 electrons, and the two across it 0.54 each on average; Ga2's p orbital along the axis of Vzz holds 0.63 electrons, and the two across it 0.56 each on average. These counts move charge from anions to cations, so they compare only between sites with like neighbours, and to about 0.03 electron. In our tests an imbalance of under 0.2 electron followed the gradient poorly."]}, "run_times": {"this_property": ["r²SCAN+rVV10 single point with electric field gradients (10 atoms, 144 k-points): 50 s on 4 vCPUs (Intel Xeon).", "r²SCAN+rVV10 single point (10 atoms, 144 k-points): 54 s on 4 vCPUs (Intel Xeon).", "Together these used 6.9 vCPU-minutes."]}}